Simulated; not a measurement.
{"formula": "MnAu8", "space_group": "I4/mmm", "property": "altermagnetism and spin splitting", "method": {"name": "r²SCAN", "program": "dft", "known_error": "Its classing of a given order agreed with a second analysis for all 137 antiferromagnets in our tests, so it is as sure as the calculated order and structure."}, "notes": ["The values leave out spin–orbit coupling.", "The remaining notes are on the crystal's structure and ground state.", "r²SCAN can give a metal moments that are too large, or that the real one lacks, and can choose the wrong order."], "structure": {"cell": {"a": 8.718, "c": 4.103}, "sites": [["Mn", "2a", 0, 0, 0], ["Au", "8h", 0.3371, 0.3371, 0], ["Au", "8i", 0.3298, 0, 0]], "relaxed_in": "r²SCAN", "starting_structure": "a calculated one, made by putting other elements into a structure from the Materials Project or the Crystallography Open Database and relaxing it with the learned potential PET-OMat"}, "values": {"is_altermagnet": false, "largest_spin_moment_within_a_sphere_μB": 4.37}, "ground_state": {"method": "r²SCAN", "program": "dft", "energy_above_hull_meV_per_atom": 11, "magnetic_order": "antiferromagnetic"}, "notes_on_the_results": {"notes": ["In the calculated order, spins are parallel out to 4.10 Å, and opposed in half of the Mn–Mn pairs at 6.50 Å and in none at 8.21 Å. The real crystal's pattern can be another.", "It isn't an altermagnet, since a translation takes one spin's atoms to the other's, which makes the two spins' bands the same at every k-point. None of the orders that were searched is one."]}}